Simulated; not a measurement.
{"material": "monolayer PtTe₂ on Ni(111)", "family": "contacts to monolayer semiconductors", "design": {"channel": "1T-PtTe2", "contact": "Ni", "face": null}, "system": "monolayer PtTe₂ on Ni(111)", "channel": "PtTe₂", "contact": "Ni", "contact_structure": "fcc", "contact_face": "(111)", "method": "One unstrained sheet on a slab of the contact, relaxed in r²SCAN+rVV10 by our DFT code, with 0.1 eV of Gaussian smearing, from a structure that the learned potential PET-MAD had chosen and relaxed. The free sheet's HSE06 band edges, with spin–orbit shifts from r²SCAN in VASP, are placed by the electrostatic potential at the sheet's innermost atoms. The values are the cells' weighted mean.", "check_against_measurements": {"summary": "Against published spectra of 18 monolayers on clean conductors (such as those of Bruix et al.), hole barriers were 0.20 eV off (root mean square, and 0.64 at worst), and the change from one channel to another 0.13 eV off, while three monolayer transistors' electron barriers (Xing et al. and Liu et al.) were 0.16 to 0.63 eV under the calculated ones. The change from one contact to another is much less sure: in those spectra it was 0.23 eV off, no better than predicting no change (0.20), and in devices, mostly of thicker flakes that were calculated as one sheet, it was 0.34 eV off against 0.42, a gain that rests on one laboratory's series, with only 5 of 14 large calculated changes measured at half their size or more. One more measured contact gave no result, as its relaxation didn't settle. A later comparison, with one spectrum each of MoSSe, WSSe, PtTe₂, phosphorene, arsenene and PbI₂ (such as that of Sakano et al.), was worse: their hole barriers were 0.38 eV off (0.73 for phosphorene), and a change of channel 0.41 eV, against 0.73 for predicting none. Beyond those, only the dichalcogenides of Mo and W, PtSe₂, InSe and GaSe were compared. The other properties, the metallic compounds and most of the other contacts weren't.", "properties": {"electron barrier": {"bar": "missed, with an error of 0.23 eV in a change of contact in spectra, against 0.20 for predicting no change, though it met the bar in devices and, over all the spectra, for a change of channel", "least_change_taken_as_resolved": "0.45 eV"}, "hole barrier": {"bar": "missed, with an error of 0.23 eV in a change of contact in spectra, against 0.20 for predicting no change, though it met the bar in devices and, over all the spectra, for a change of channel", "least_change_taken_as_resolved": "0.45 eV"}}, "failed": {"a barrier's change between two contacts, against spectra": "an error in a change of 0.23 eV, against a bar of 0.40 and 0.20 for predicting no change, though it beat that against devices"}}, "limits": "This is an ideal, clean and static contact to an undoped sheet, unlike a metal that is evaporated straight onto one. The free sheet's edges are moved rigidly, which leaves out the contact's screening of the gap and the mixing of their states. Barriers read from transistors can be far lower. Only pure Fe, Co and Ni have spin, and no charge density wave is looked for, though a contact's free top layer can relax into one. The sheet can shift one thin slab's work function by up to about 0.3 eV.", "caution": "Some of these results are doubtful; see the notes after them.", "definitions": "The electron barrier is the sheet's conduction edge less the Fermi level, and the hole barrier the Fermi level less its valence edge. The spacing is between the two facing planes of atoms. The work of separation parts the two without letting either relax.", "free_sheet": {"structure": "1T", "lattice_A": [3.959, 3.959], "ionisation_energy_eV": 4.578, "electron_affinity_eV": 3.926}, "values": {"electron_barrier_eV": 0.977, "hole_barrier_eV": -0.326, "work_function_of_slab_underside_eV": 5.081, "vacuum_level_change_on_adding_sheet_eV": -0.361, "rigid_work_of_separation_J_per_m2": 1.632, "spacing_between_outer_planes_A": 2.287}, "cells": [{"contact_thickness": "5 planes", "contact_strains": [-0.0196, -0.0196], "area_A2": 95.0, "weight": 0.5, "values": {"electron_barrier_eV": 0.972, "hole_barrier_eV": -0.321, "work_function_of_slab_underside_eV": 5.068, "vacuum_level_change_on_adding_sheet_eV": -0.352, "rigid_work_of_separation_J_per_m2": 1.601, "spacing_between_outer_planes_A": 2.296}, "largest_force_eV_per_A": 0.019, "structure_from_learned_potential": {"cell_A": [[-1.979, 10.285, 0.0], [-7.917, -6.856, 0.0], [0.0, 0.0, 27.194]], "symbols": ["Te", "Pt", "Te", "Te", "Pt", "Te", "Te", "Pt", "Te", "Te", "Pt", "Te", "Te", "Pt", "Te", "Te", "Pt", "Te", "Te", "Pt", "Te", "Ni", "Ni", "Ni", "Ni", "Ni", "Ni", "Ni", "Ni", "Ni", "Ni", "Ni", "Ni", "Ni", "Ni", "Ni", "Ni", "Ni", "Ni", "Ni", "Ni", "Ni", "Ni", "Ni", "Ni", "Ni", "Ni", "Ni", "Ni", "Ni", "Ni", "Ni", "Ni", "Ni", "Ni", "Ni", "Ni", "Ni", "Ni", "Ni", "Ni", "Ni", "Ni", "Ni", "Ni", "Ni", "Ni", "Ni", "Ni", "Ni", "Ni", "Ni", "Ni", "Ni", "Ni", "Ni", "Ni", "Ni", "Ni", "Ni", "Ni", "Ni", "Ni", "Ni", "Ni", "Ni", "Ni", "Ni", "Ni", "Ni", "Ni", "Ni", "Ni", "Ni", "Ni", "Ni", "Ni", "Ni", "Ni", "Ni", "Ni", "Ni", "Ni", "Ni", "Ni", "Ni", "Ni", "Ni", "Ni", "Ni", "Ni", "Ni", "Ni", "Ni", "Ni", "Ni"], "positions_A": [[-7.315, 4.71, 20.185], [-7.361, 7.013, 18.768], [-5.387, 5.913, 17.254], [-9.336, 8.174, 20.194], [-9.348, 10.438, 18.728], [-7.382, 9.286, 17.257], [-5.367, 8.148, 20.159], [-5.367, 10.405, 18.727], [-3.322, 9.266, 17.254], [-7.351, 11.574, 20.131], [-7.328, 13.867, 18.726], [-5.335, 12.671, 17.261], [-1.404, 8.141, 20.161], [-1.394, 10.436, 18.772], [0.588, 9.322, 17.243], [-3.412, 11.542, 20.192], [-3.394, 13.837, 18.778], [-1.41, 12.716, 17.385], [-5.378, 14.998, 20.167], [-5.369, 17.284, 18.746], [-3.436, 16.088, 17.271], [-7.397, -4.511, 15.014], [-5.099, -3.806, 15.069], [-6.86, -2.167, 15.064], [-8.63, -0.528, 15.015], [-4.566, -1.452, 15.013], [-6.344, 0.175, 15.08], [-8.14, 1.794, 15.02], [-2.312, -0.715, 15.02], [-4.063, 0.915, 15.082], [-5.842, 2.521, 15.075], [-7.614, 4.137, 15.072], [-0.019, 0.004, 15.075], [-1.779, 1.641, 15.072], [-3.545, 3.269, 15.008], [-5.309, 4.854, 15.026], [-1.238, 3.985, 15.072], [-3.006, 5.598, 15.083], [-4.794, 7.209, 15.075], [-2.507, 7.95, 15.083], [-0.417, 1.323, 13.032], [-6.042, -4.812, 13.032], [-7.813, -3.188, 13.032], [-1.667, 5.293, 13.032], [-5.521, -2.466, 13.032], [-7.292, -0.842, 13.032], [-9.063, 0.782, 13.032], [-3.229, -1.744, 13.032], [-5.0, -0.12, 13.032], [-6.771, 1.504, 13.032], [-8.542, 3.128, 13.032], [-2.917, 9.262, 13.032], [-2.708, 0.601, 13.032], [-4.48, 2.225, 13.032], [-6.25, 3.849, 13.032], [-2.188, 2.947, 13.032], [-3.959, 4.571, 13.032], [-5.73, 6.195, 13.032], [-3.438, 6.917, 13.032], [-1.354, 0.301, 11.011], [-6.98, -5.834, 11.011], [-0.833, 2.646, 11.011], [-2.604, 4.27, 11.011], [-6.459, -3.488, 11.011], [-8.23, -1.864, 11.011], [-2.084, 6.616, 11.011], [-4.167, -2.767, 11.011], [-5.938, -1.143, 11.011], [-7.709, 0.481, 11.011], [-9.48, 2.105, 11.011], [-3.854, 8.24, 11.011], [-3.646, -0.421, 11.011], [-5.417, 1.203, 11.011], [-7.188, 2.827, 11.011], [-3.125, 1.925, 11.011], [-4.896, 3.548, 11.011], [-6.667, 5.172, 11.011], [-4.375, 5.894, 11.011], [-2.292, -0.722, 9.0], [0.0, 0.0, 9.0], [-1.771, 1.624, 9.0], [-3.542, 3.248, 9.0], [-7.396, -4.511, 9.0], [-1.25, 3.97, 9.0], [-3.021, 5.593, 9.0], [-5.104, -3.789, 9.0], [-6.875, -2.165, 9.0], [-8.646, -0.541, 9.0], [-2.5, 7.939, 9.0], [-4.792, 7.217, 9.0], [-4.584, -1.444, 9.0], [-6.355, 0.18, 9.0], [-8.126, 1.804, 9.0], [-4.063, 0.902, 9.0], [-5.834, 2.526, 9.0], [-7.605, 4.15, 9.0], [-5.313, 4.872, 9.0], [-3.229, -1.744, 7.0], [-2.917, 9.262, 7.0], [-2.708, 0.601, 7.0], [-4.48, 2.225, 7.0], [-0.417, 1.323, 7.0], [-2.188, 2.947, 7.0], [-3.959, 4.571, 7.0], [-6.042, -4.812, 7.0], [-7.813, -3.188, 7.0], [-1.667, 5.293, 7.0], [-3.438, 6.917, 7.0], [-5.73, 6.195, 7.0], [-5.521, -2.466, 7.0], [-7.292, -0.842, 7.0], [-9.063, 0.782, 7.0], [-5.0, -0.12, 7.0], [-6.771, 1.504, 7.0], [-8.542, 3.128, 7.0], [-6.25, 3.849, 7.0]]}, "structure_after_dft": {"cell_A": [[-1.979, 10.285, 0.0], [-7.917, -6.856, 0.0], [0.0, 0.0, 27.194]], "symbols": ["Te", "Pt", "Te", "Te", "Pt", "Te", "Te", "Pt", "Te", "Te", "Pt", "Te", "Te", "Pt", "Te", "Te", "Pt", "Te", "Te", "Pt", "Te", "Ni", "Ni", "Ni", "Ni", "Ni", "Ni", "Ni", "Ni", "Ni", "Ni", "Ni", "Ni", "Ni", "Ni", "Ni", "Ni", "Ni", "Ni", "Ni", "Ni", "Ni", "Ni", "Ni", "Ni", "Ni", "Ni", "Ni", "Ni", "Ni", "Ni", "Ni", "Ni", "Ni", "Ni", "Ni", "Ni", "Ni", "Ni", "Ni", "Ni", "Ni", "Ni", "Ni", "Ni", "Ni", "Ni", "Ni", "Ni", "Ni", "Ni", "Ni", "Ni", "Ni", "Ni", "Ni", "Ni", "Ni", "Ni", "Ni", "Ni", "Ni", "Ni", "Ni", "Ni", "Ni", "Ni", "Ni", "Ni", "Ni", "Ni", "Ni", "Ni", "Ni", "Ni", "Ni", "Ni", "Ni", "Ni", "Ni", "Ni", "Ni", "Ni", "Ni", "Ni", "Ni", "Ni", "Ni", "Ni", "Ni", "Ni", "Ni", "Ni", "Ni", "Ni", "Ni"], "positions_A": [[-7.329, 4.693, 20.212], [-7.36, 6.998, 18.802], [-5.384, 5.891, 17.322], [-9.332, 8.163, 20.218], [-9.345, 10.431, 18.769], [-7.373, 9.275, 17.328], [-5.374, 8.14, 20.194], [-5.378, 10.408, 18.771], [-3.356, 9.265, 17.326], [-7.359, 11.566, 20.176], [-7.34, 13.852, 18.768], [-5.353, 12.687, 17.336], [-1.41, 8.132, 20.196], [-1.409, 10.424, 18.805], [0.568, 9.305, 17.311], [-3.419, 11.547, 20.22], [-3.398, 13.842, 18.811], [-1.419, 12.708, 17.451], [-5.386, 14.993, 20.2], [-5.375, 17.278, 18.784], [-3.431, 16.105, 17.341], [-7.396, -4.511, 15.045], [-5.101, -3.805, 15.046], [-6.866, -2.166, 15.047], [-8.645, -0.535, 15.031], [-4.577, -1.444, 15.034], [-6.344, 0.173, 15.064], [-8.129, 1.797, 15.036], [-2.299, -0.726, 15.032], [-4.063, 0.913, 15.062], [-5.843, 2.521, 15.061], [-7.61, 4.138, 15.057], [-0.017, 0.003, 15.049], [-1.778, 1.635, 15.053], [-3.546, 3.255, 15.031], [-5.307, 4.869, 15.036], [-1.24, 3.98, 15.045], [-3.007, 5.592, 15.07], [-4.801, 7.208, 15.068], [-2.504, 7.951, 15.067], [-0.417, 1.323, 13.032], [-6.042, -4.812, 13.032], [-7.813, -3.188, 13.032], [-1.667, 5.293, 13.032], [-5.521, -2.466, 13.032], [-7.292, -0.842, 13.032], [-9.063, 0.782, 13.032], [-3.229, -1.744, 13.032], [-5.0, -0.12, 13.032], [-6.771, 1.504, 13.032], [-8.542, 3.128, 13.032], [-2.917, 9.262, 13.032], [-2.708, 0.601, 13.032], [-4.48, 2.225, 13.032], [-6.25, 3.849, 13.032], [-2.188, 2.947, 13.032], [-3.959, 4.571, 13.032], [-5.73, 6.195, 13.032], [-3.438, 6.917, 13.032], [-1.354, 0.301, 11.008], [-6.98, -5.834, 11.008], [-0.833, 2.646, 11.008], [-2.604, 4.27, 11.008], [-6.459, -3.488, 11.008], [-8.23, -1.864, 11.008], [-2.084, 6.616, 11.008], [-4.167, -2.767, 11.008], [-5.938, -1.143, 11.008], [-7.709, 0.481, 11.008], [-9.48, 2.105, 11.008], [-3.854, 8.24, 11.008], [-3.646, -0.421, 11.008], [-5.417, 1.203, 11.008], [-7.188, 2.827, 11.008], [-3.125, 1.925, 11.008], [-4.896, 3.548, 11.008], [-6.667, 5.172, 11.008], [-4.375, 5.894, 11.008], [-2.292, -0.722, 8.987], [0.0, 0.0, 8.987], [-1.771, 1.624, 8.987], [-3.542, 3.248, 8.987], [-7.396, -4.511, 8.987], [-1.25, 3.97, 8.987], [-3.021, 5.593, 8.987], [-5.104, -3.789, 8.987], [-6.875, -2.165, 8.987], [-8.646, -0.541, 8.987], [-2.5, 7.939, 8.987], [-4.792, 7.217, 8.987], [-4.584, -1.444, 8.987], [-6.355, 0.18, 8.987], [-8.126, 1.804, 8.987], [-4.063, 0.902, 8.987], [-5.834, 2.526, 8.987], [-7.605, 4.15, 8.987], [-5.313, 4.872, 8.987], [-3.229, -1.744, 6.98], [-2.917, 9.262, 6.98], [-2.708, 0.601, 6.98], [-4.48, 2.225, 6.98], [-0.417, 1.323, 6.98], [-2.188, 2.947, 6.98], [-3.959, 4.571, 6.98], [-6.042, -4.812, 6.98], [-7.813, -3.188, 6.98], [-1.667, 5.293, 6.98], [-3.438, 6.917, 6.98], [-5.73, 6.195, 6.98], [-5.521, -2.466, 6.98], [-7.292, -0.842, 6.98], [-9.063, 0.782, 6.98], [-5.0, -0.12, 6.98], [-6.771, 1.504, 6.98], [-8.542, 3.128, 6.98], [-6.25, 3.849, 6.98]]}}, {"contact_thickness": "6 planes", "contact_strains": [-0.0196, -0.0196], "area_A2": 95.0, "weight": 0.5, "values": {"electron_barrier_eV": 0.983, "hole_barrier_eV": -0.332, "work_function_of_slab_underside_eV": 5.094, "vacuum_level_change_on_adding_sheet_eV": -0.369, "rigid_work_of_separation_J_per_m2": 1.662, "spacing_between_outer_planes_A": 2.279}, "largest_force_eV_per_A": 0.011, "structure_from_learned_potential": {"cell_A": [[-1.979, 10.285, 0.0], [-7.917, -6.856, 0.0], [0.0, 0.0, 29.213]], "symbols": ["Te", "Pt", "Te", "Te", "Pt", "Te", "Te", "Pt", "Te", "Te", "Pt", "Te", "Te", "Pt", "Te", "Te", "Pt", "Te", "Te", "Pt", "Te", "Ni", "Ni", "Ni", "Ni", "Ni", "Ni", "Ni", "Ni", "Ni", "Ni", "Ni", "Ni", "Ni", "Ni", "Ni", "Ni", "Ni", "Ni", "Ni", "Ni", "Ni", "Ni", "Ni", "Ni", "Ni", "Ni", "Ni", "Ni", "Ni", "Ni", "Ni", "Ni", "Ni", "Ni", "Ni", "Ni", "Ni", "Ni", "Ni", "Ni", "Ni", "Ni", "Ni", "Ni", "Ni", "Ni", "Ni", "Ni", "Ni", "Ni", "Ni", "Ni", "Ni", "Ni", "Ni", "Ni", "Ni", "Ni", "Ni", "Ni", "Ni", "Ni", "Ni", "Ni", "Ni", "Ni", "Ni", "Ni", "Ni", "Ni", "Ni", "Ni", "Ni", "Ni", "Ni", "Ni", "Ni", "Ni", "Ni", "Ni", "Ni", "Ni", "Ni", "Ni", "Ni", "Ni", "Ni", "Ni", "Ni", "Ni", "Ni", "Ni", "Ni", "Ni", "Ni", "Ni", "Ni", "Ni", "Ni", "Ni", "Ni", "Ni", "Ni", "Ni", "Ni", "Ni", "Ni", "Ni", "Ni", "Ni", "Ni", "Ni", "Ni", "Ni"], "positions_A": [[-9.326, 1.28, 22.178], [-9.315, 3.575, 20.792], [-7.333, 2.461, 19.264], [-11.332, 4.682, 22.213], [-11.315, 6.977, 20.796], [-9.33, 5.855, 19.405], [-7.319, 4.706, 22.205], [-7.364, 7.009, 20.788], [-5.391, 5.906, 19.273], [-9.341, 8.169, 22.212], [-9.353, 10.433, 20.746], [-7.384, 9.281, 19.278], [-3.402, 4.71, 22.184], [-3.394, 6.995, 20.762], [-1.459, 5.799, 19.289], [-5.37, 8.142, 22.178], [-5.371, 10.401, 20.749], [-3.327, 9.265, 19.274], [-7.356, 11.568, 22.153], [-7.332, 13.862, 20.748], [-5.34, 12.667, 19.281], [-7.396, -4.51, 17.033], [-5.098, -3.805, 17.092], [-6.86, -2.167, 17.083], [-8.629, -0.527, 17.035], [-4.566, -1.452, 17.035], [-6.344, 0.174, 17.1], [-8.14, 1.794, 17.04], [-2.312, -0.715, 17.04], [-4.062, 0.916, 17.104], [-5.842, 2.521, 17.097], [-7.614, 4.137, 17.092], [-0.018, 0.005, 17.095], [-1.779, 1.642, 17.091], [-3.545, 3.269, 17.029], [-5.309, 4.854, 17.046], [-1.238, 3.985, 17.091], [-3.006, 5.598, 17.103], [-4.794, 7.209, 17.094], [-2.506, 7.95, 17.102], [-0.417, 1.323, 15.053], [-6.042, -4.812, 15.053], [-7.813, -3.188, 15.053], [-1.667, 5.293, 15.053], [-5.521, -2.466, 15.053], [-7.292, -0.842, 15.053], [-9.063, 0.782, 15.053], [-3.229, -1.744, 15.053], [-5.0, -0.12, 15.053], [-6.771, 1.504, 15.053], [-8.542, 3.128, 15.053], [-2.917, 9.262, 15.053], [-2.708, 0.601, 15.053], [-4.48, 2.225, 15.053], [-6.25, 3.849, 15.053], [-2.188, 2.947, 15.053], [-3.959, 4.571, 15.053], [-5.73, 6.195, 15.053], [-3.438, 6.917, 15.053], [-1.354, 0.301, 13.032], [-6.98, -5.834, 13.032], [-0.833, 2.646, 13.032], [-2.604, 4.27, 13.032], [-6.459, -3.488, 13.032], [-8.23, -1.864, 13.032], [-2.084, 6.616, 13.032], [-4.167, -2.767, 13.032], [-5.938, -1.143, 13.032], [-7.709, 0.481, 13.032], [-9.48, 2.105, 13.032], [-3.854, 8.24, 13.032], [-3.646, -0.421, 13.032], [-5.417, 1.203, 13.032], [-7.188, 2.827, 13.032], [-3.125, 1.925, 13.032], [-4.896, 3.548, 13.032], [-6.667, 5.172, 13.032], [-4.375, 5.894, 13.032], [-2.292, -0.722, 11.011], [0.0, 0.0, 11.011], [-1.771, 1.624, 11.011], [-3.542, 3.248, 11.011], [-7.396, -4.511, 11.011], [-1.25, 3.97, 11.011], [-3.021, 5.593, 11.011], [-5.104, -3.789, 11.011], [-6.875, -2.165, 11.011], [-8.646, -0.541, 11.011], [-2.5, 7.939, 11.011], [-4.792, 7.217, 11.011], [-4.584, -1.444, 11.011], [-6.355, 0.18, 11.011], [-8.126, 1.804, 11.011], [-4.063, 0.902, 11.011], [-5.834, 2.526, 11.011], [-7.605, 4.15, 11.011], [-5.313, 4.872, 11.011], [-3.229, -1.744, 9.0], [-2.917, 9.262, 9.0], [-2.708, 0.601, 9.0], [-4.48, 2.225, 9.0], [-0.417, 1.323, 9.0], [-2.188, 2.947, 9.0], [-3.959, 4.571, 9.0], [-6.042, -4.812, 9.0], [-7.813, -3.188, 9.0], [-1.667, 5.293, 9.0], [-3.438, 6.917, 9.0], [-5.73, 6.195, 9.0], [-5.521, -2.466, 9.0], [-7.292, -0.842, 9.0], [-9.063, 0.782, 9.0], [-5.0, -0.12, 9.0], [-6.771, 1.504, 9.0], [-8.542, 3.128, 9.0], [-6.25, 3.849, 9.0], [-4.167, -2.767, 7.0], [-3.854, 8.24, 7.0], [-3.646, -0.421, 7.0], [-5.417, 1.203, 7.0], [-1.354, 0.301, 7.0], [-3.125, 1.925, 7.0], [-4.896, 3.548, 7.0], [-6.98, -5.834, 7.0], [-0.833, 2.646, 7.0], [-2.604, 4.27, 7.0], [-4.375, 5.894, 7.0], [-6.667, 5.172, 7.0], [-6.459, -3.488, 7.0], [-8.23, -1.864, 7.0], [-2.084, 6.616, 7.0], [-5.938, -1.143, 7.0], [-7.709, 0.481, 7.0], [-9.48, 2.105, 7.0], [-7.188, 2.827, 7.0]]}, "structure_after_dft": {"cell_A": [[-1.979, 10.285, 0.0], [-7.917, -6.856, 0.0], [0.0, 0.0, 29.213]], "symbols": ["Te", "Pt", "Te", "Te", "Pt", "Te", "Te", "Pt", "Te", "Te", "Pt", "Te", "Te", "Pt", "Te", "Te", "Pt", "Te", "Te", "Pt", "Te", "Ni", "Ni", "Ni", "Ni", "Ni", "Ni", "Ni", "Ni", "Ni", "Ni", "Ni", "Ni", "Ni", "Ni", "Ni", "Ni", "Ni", "Ni", "Ni", "Ni", "Ni", "Ni", "Ni", "Ni", "Ni", "Ni", "Ni", "Ni", "Ni", "Ni", "Ni", "Ni", "Ni", "Ni", "Ni", "Ni", "Ni", "Ni", "Ni", "Ni", "Ni", "Ni", "Ni", "Ni", "Ni", "Ni", "Ni", "Ni", "Ni", "Ni", "Ni", "Ni", "Ni", "Ni", "Ni", "Ni", "Ni", "Ni", "Ni", "Ni", "Ni", "Ni", "Ni", "Ni", "Ni", "Ni", "Ni", "Ni", "Ni", "Ni", "Ni", "Ni", "Ni", "Ni", "Ni", "Ni", "Ni", "Ni", "Ni", "Ni", "Ni", "Ni", "Ni", "Ni", "Ni", "Ni", "Ni", "Ni", "Ni", "Ni", "Ni", "Ni", "Ni", "Ni", "Ni", "Ni", "Ni", "Ni", "Ni", "Ni", "Ni", "Ni", "Ni", "Ni", "Ni", "Ni", "Ni", "Ni", "Ni", "Ni", "Ni", "Ni", "Ni", "Ni"], "positions_A": [[-9.333, 1.269, 22.202], [-9.331, 3.56, 20.812], [-7.352, 2.446, 19.32], [-11.345, 4.679, 22.224], [-11.323, 6.975, 20.816], [-9.342, 5.844, 19.46], [-7.331, 4.685, 22.217], [-7.367, 6.991, 20.81], [-5.391, 5.889, 19.33], [-9.342, 8.159, 22.222], [-9.355, 10.424, 20.772], [-7.388, 9.267, 19.334], [-3.411, 4.697, 22.205], [-3.403, 6.985, 20.793], [-1.465, 5.807, 19.346], [-5.382, 8.132, 22.202], [-5.385, 10.395, 20.775], [-3.356, 9.254, 19.335], [-7.365, 11.557, 22.178], [-7.344, 13.845, 20.772], [-5.357, 12.669, 19.339], [-7.396, -4.512, 17.063], [-5.1, -3.806, 17.074], [-6.864, -2.166, 17.074], [-8.643, -0.532, 17.052], [-4.574, -1.445, 17.054], [-6.343, 0.174, 17.09], [-8.13, 1.796, 17.056], [-2.301, -0.725, 17.054], [-4.064, 0.915, 17.09], [-5.843, 2.521, 17.087], [-7.611, 4.138, 17.083], [-0.018, 0.003, 17.077], [-1.778, 1.636, 17.08], [-3.546, 3.258, 17.05], [-5.306, 4.867, 17.058], [-1.24, 3.981, 17.072], [-3.007, 5.593, 17.096], [-4.8, 7.209, 17.093], [-2.504, 7.951, 17.093], [-0.417, 1.323, 15.055], [-6.042, -4.812, 15.055], [-7.813, -3.188, 15.055], [-1.667, 5.293, 15.055], [-5.521, -2.466, 15.055], [-7.292, -0.842, 15.055], [-9.063, 0.782, 15.055], [-3.229, -1.744, 15.055], [-5.0, -0.12, 15.055], [-6.771, 1.504, 15.055], [-8.542, 3.128, 15.055], [-2.917, 9.262, 15.055], [-2.708, 0.601, 15.055], [-4.48, 2.225, 15.055], [-6.25, 3.849, 15.055], [-2.188, 2.947, 15.055], [-3.959, 4.571, 15.055], [-5.73, 6.195, 15.055], [-3.438, 6.917, 15.055], [-1.354, 0.301, 13.034], [-6.98, -5.834, 13.034], [-0.833, 2.646, 13.034], [-2.604, 4.27, 13.034], [-6.459, -3.488, 13.034], [-8.23, -1.864, 13.034], [-2.084, 6.616, 13.034], [-4.167, -2.767, 13.034], [-5.938, -1.143, 13.034], [-7.709, 0.481, 13.034], [-9.48, 2.105, 13.034], [-3.854, 8.24, 13.034], [-3.646, -0.421, 13.034], [-5.417, 1.203, 13.034], [-7.188, 2.827, 13.034], [-3.125, 1.925, 13.034], [-4.896, 3.548, 13.034], [-6.667, 5.172, 13.034], [-4.375, 5.894, 13.034], [-2.292, -0.722, 11.008], [0.0, 0.0, 11.008], [-1.771, 1.624, 11.008], [-3.542, 3.248, 11.008], [-7.396, -4.511, 11.008], [-1.25, 3.97, 11.008], [-3.021, 5.593, 11.008], [-5.104, -3.789, 11.008], [-6.875, -2.165, 11.008], [-8.646, -0.541, 11.008], [-2.5, 7.939, 11.008], [-4.792, 7.217, 11.008], [-4.584, -1.444, 11.008], [-6.355, 0.18, 11.008], [-8.126, 1.804, 11.008], [-4.063, 0.902, 11.008], [-5.834, 2.526, 11.008], [-7.605, 4.15, 11.008], [-5.313, 4.872, 11.008], [-3.229, -1.744, 8.987], [-2.917, 9.262, 8.987], [-2.708, 0.601, 8.987], [-4.48, 2.225, 8.987], [-0.417, 1.323, 8.987], [-2.188, 2.947, 8.987], [-3.959, 4.571, 8.987], [-6.042, -4.812, 8.987], [-7.813, -3.188, 8.987], [-1.667, 5.293, 8.987], [-3.438, 6.917, 8.987], [-5.73, 6.195, 8.987], [-5.521, -2.466, 8.987], [-7.292, -0.842, 8.987], [-9.063, 0.782, 8.987], [-5.0, -0.12, 8.987], [-6.771, 1.504, 8.987], [-8.542, 3.128, 8.987], [-6.25, 3.849, 8.987], [-4.167, -2.767, 6.982], [-3.854, 8.24, 6.982], [-3.646, -0.421, 6.982], [-5.417, 1.203, 6.982], [-1.354, 0.301, 6.982], [-3.125, 1.925, 6.982], [-4.896, 3.548, 6.982], [-6.98, -5.834, 6.982], [-0.833, 2.646, 6.982], [-2.604, 4.27, 6.982], [-4.375, 5.894, 6.982], [-6.667, 5.172, 6.982], [-6.459, -3.488, 6.982], [-8.23, -1.864, 6.982], [-2.084, 6.616, 6.982], [-5.938, -1.143, 6.982], [-7.709, 0.481, 6.982], [-9.48, 2.105, 6.982], [-7.188, 2.827, 6.982]]}}], "notes_on_the_results": {"notes": ["in the slab's own method the sheet's valence edge lies at −0.01 eV from the Fermi level, so with 0.1 eV of smearing holes enter that band and hold the Fermi level there; the hole barrier uses HSE06's edge with its spin–orbit shift, which lies at +0.33 eV from that one", "a negative hole barrier means that there is none, and its size is overstated, by up to 0.33 eV, since in the slab's own method, which has no spin–orbit coupling, that band begins to fill so much later", "the sheet is chemically bound, by over 1 J/m², so mixed states may lie in its gap, and the barriers only say where the free sheet's edges would lie"]}, "run_times": ["starting structure from the learned potential PET-MAD, 2 runs (116 to 135 atoms): 56 to 65 s each on 16 vCPUs (AMD EPYC).", "r²SCAN+rVV10 relaxation in our DFT code, 2 runs (116 to 135 atoms): 2,513 to 3,352 s each on 60 vCPUs (Intel Xeon).", "r²SCAN+rVV10 single point in our DFT code, 2 runs (116 to 135 atoms): 4,386 to 20,179 s each on 60 vCPUs (Intel Xeon).", "r²SCAN+rVV10 single points on the whole and its two parts in our DFT code, 2 runs (116 to 135 atoms): 2,228 to 2,778 s each on 60 vCPUs (AMD EPYC, Intel Xeon)."]}